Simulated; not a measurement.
{"formula": "Y2RuO6", "space_group": "P2_1/c", "property": "magnetic ordering temperature, exchange couplings and magnons", "method": {"name": "r²SCAN fit to collinear orders' energies, with a classical Monte Carlo", "program": "The DFT code and UppASD 6.0.2", "known_error": "On insulators in our tests, it came within a quarter of the measured ordering temperature for 8 of 17, and was mostly too high."}, "notes": ["The couplings are from the energies of collinear orders, with the relaxed crystal held. 18 runs were made, in cells of up to 36 atoms. The k-meshes have 45 to 90 points.", "The magnons are from linear spin-wave theory without anisotropy.", "The Curie–Weiss temperature is much rougher than an ordering temperature, and can have the wrong sign where couplings compete.", "A coupling's neighbours are the number of such pairs that an atom of its first site has, on average.", "With the same couplings, quantum spins S would have mean-field and Curie–Weiss temperatures (S + 1)/S times as large as these classical ones.", "The remaining notes are on the crystal's structure and ground state.", "r²SCAN can choose the wrong magnetic order, or give one to a crystal that really has none."], "caution": "Some of these results are doubtful; see the notes after them.", "structure": {"cell": {"a": 5.336, "b": 5.832, "c": 8.641, "beta": 121.14}, "sites": [["Y", "4e", 0.3015, 0.0948, 0.7595], ["Ru", "2a", 0, 0, 0], ["O", "4e", 0.083, 0.0592, 0.2358], ["O", "4e", 0.2207, 0.7245, 0.0792], ["O", "4e", 0.3561, 0.1647, 0.056]], "relaxed_in": "r²SCAN", "starting_structure": "a calculated one from the Alexandria database"}, "values": {"neel_temperature_K": 20, "mean_field_temperature_K": 31, "curie_weiss_temperature_K": -7.8, "model_keeps_the_order": true, "magnon_bandwidth_meV": 10, "fastest_magnon_speed_km_per_s": 4.3, "slowest_magnon_speed_km_per_s": 1.9, "mean_spins_with_what_they_induce_μB": {"Ru": 2.0}, "chief_couplings": [{"pair": "Ru–Ru", "distance_Å": 5.21, "neighbours": 4, "spins": "parallel", "J_meV": 0.64}, {"pair": "Ru–Ru", "distance_Å": 5.34, "neighbours": 2, "spins": "opposed", "J_meV": -2.49}, {"pair": "Ru–Ru", "distance_Å": 5.83, "neighbours": 2, "spins": "parallel", "J_meV": 0.2}]}, "ground_state": {"method": "r²SCAN", "program": "dft", "energy_above_hull_meV_per_atom": 85, "magnetic_order": "antiferromagnetic"}, "notes_on_the_results": {"notes": ["They are fitted to E = −Σ J e·e over pairs of unit vectors, so a positive J favours parallel spins. There are 7 couplings, out to 8.6 Å, which take in those of longer bonds. Of the couplings, 4 are too small to tell from none, and taken as none. The fit has no separate term for one bond within that reach. The fit misses the energies by 0.19 meV per spin, where those energies span 7.5 meV per spin. So large a misfit could hide weak couplings that matter, so the results are rough.", "All of one atom's couplings add up to: Ru +7.94 meV. In such a sum each counts as positive where it favours this order. In the model, parallel spins lie 5.0 meV per spin above this order, with the structure held.", "In the model this order is stable against every small turn, so no spiral, canting or other order lies lower.", "The remaining notes are on the crystal's structure and ground state.", "Without a U, the gap in r²SCAN of a compound with moments on an open d shell can be several times too narrow.", "The ground state leaves out spin–orbit coupling, which is strong on Ru, and can change or remove the moments, and with them the order and any gap."]}, "run_times": {"this_property": ["r²SCAN single point, 18 runs (spin-polarised): from 7 s (18 atoms, 90 k-points) to 36 s (36 atoms, 50 k-points) on 16 vCPUs (AMD EPYC), summing to 5.9 min.", "UppASD, classical Heisenberg Monte Carlo temperature scan with the model's ground state and spin waves (4 spins and 16 couplings per cell, supercells of some thousands of spins): 15 s on 16 vCPUs (Intel Xeon).", "Together these used 98 vCPU-minutes."]}}